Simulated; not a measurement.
{"formula": "RbLiPaS3", "space_group": "Cmcm", "property": "altermagnetism and spin splitting", "method": {"name": "r²SCAN+rVV10", "program": "dft", "known_error": "Its classing of a given order agreed with a second analysis for all 137 antiferromagnets in our tests, so it is as sure as the calculated order and structure."}, "notes": ["The values leave out spin–orbit coupling.", "The remaining notes are on the crystal's structure and ground state.", "Few compounds of Pa have been made, so a missing competing phase is likelier than usual.", "A partly filled 5f shell has several states in r²SCAN, and a calculation can end in one that is up to 0.1 eV per atom above the lowest, with another gap and another ranking of the magnetic orders.", "The moments on protactinium are the spins alone, without the orbital moment, which opposes the spin and is usually as large or larger. The real moments on protactinium, and their order, may be quite different, or they may vanish.", "r²SCAN puts the filled 5f levels of protactinium too high and the empty ones too low, so the real gap may be much wider than r²SCAN's.", "With spin–orbit coupling a gap in r²SCAN+rVV10 is usually too narrow, so it needn't be nearer the real one than the gap without.", "r²SCAN+rVV10 can choose the wrong magnetic order, or give one to a crystal that really has none."], "values": {"is_altermagnet": false, "largest_spin_moment_within_a_sphere_μB": 0.93, "best_other_order_less_best_altermagnet_meV_per_magnetic_atom": -1.3}, "structure": {"cell": {"a": 4.128, "b": 14.064, "c": 10.629}, "sites": [["Rb", "4c", 0, 0.2607, 0.25], ["Li", "4c", 0, 0.5392, 0.25], ["Pa", "4a", 0, 0, 0], ["S", "4c", 0, 0.9486, 0.25], ["S", "8f", 0, 0.3778, 0.5534]], "relaxed_in": "r²SCAN+rVV10", "starting_structure": "a calculated one from the Open Quantum Materials Database"}, "ground_state": {"method": "r²SCAN+rVV10", "program": "dft", "energy_above_hull_meV_per_atom": 0, "magnetic_order": "antiferromagnetic"}, "notes_on_the_results": {"notes": ["In the calculated order, spins are opposed in all of the Pa–Pa pairs at 4.13 Å and in all at 5.31 Å. The real crystal's pattern can be another.", "It isn't an altermagnet, since a translation takes one spin's atoms to the other's, which makes the two spins' bands the same at every k-point. Of the orders that were searched, the best altermagnet lies 1.3 meV per Pa higher. That compares the best order of each sort on the structure and k-points of the search's rougher runs, and so leaves out what each gains by relaxing."]}}